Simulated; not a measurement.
{"formula": "InHf2Te4", "space_group": "P2/m", "property": "Bader charges", "method": {"name": "r²SCAN+rVV10, with Bader's analysis of the density", "program": "our DFT code", "known_error": "In our tests on over 100 crystals, our DFT code's and VASP's mean charges of an element differed by 0.01 e in the median, and by about 0.3 e at most, in perchlorates, where our DFT code's match a calculation with all the electrons."}, "notes": ["A Bader charge is not an oxidation state: in a salt it's usually smaller, and in an alloy it also counts how the atoms share the space.", "Our own script averages the atoms' charges, and gives any maximum of the density on a bond between two like atoms of a non-metal or metalloid to those atoms.", "Electrons between the atoms, as in an electride, count as an atom's unless the density has a maximum there.", "The values leave out spin–orbit coupling."], "values": {"mean_charges_e": {"In": 0.62, "Hf": 1.73, "Te": -1.02}, "mean_basin_volumes_Å3": {"In": 28.0, "Hf": 15.4, "Te": 40.3}}, "structure": {"cell": {"a": 6.898, "b": 3.988, "c": 8.4, "beta": 105.51}, "sites": [["In", "1a", 0, 0, 0], ["Hf", "1f", 0, 0.5, 0.5], ["Hf", "1g", 0.5, 0, 0.5], ["Te", "2m", 0.2398, 0, 0.7167], ["Te", "2n", 0.2649, 0.5, 0.2831]], "relaxed_in": "r²SCAN+rVV10", "starting_structure": "a calculated one from the Alexandria database"}, "ground_state": {"method": "r²SCAN+rVV10", "program": "our DFT code", "energy_above_hull_meV_per_atom": 76, "magnetic_order": "none"}, "run_times": {"this_property": ["Our DFT code, r²SCAN+rVV10 single point with Bader charges (7 atoms, 378 k-points): 11 s on 16 vCPUs (AMD EPYC)."]}}